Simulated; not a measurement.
{"formula": "TiCoAs", "space_group": "F-43m", "property": "relaxed structure and formation energy", "method": {"name": "r²SCAN", "program": "dft", "known_error": "On compounds other than oxides and halides in our tests, it missed measured formation enthalpies by 0.06 eV per atom and volumes by 1.6% on average. Its competing phases and elements may have used any of our builds. Put on one zero, their energies agreed within 0.13 meV per atom in nine of ten, but about one magnetic run in fifty ended in another state."}, "notes": ["A learned potential took the relaxation's first steps, and DFT finished it. No distortion of lower symmetry was looked for, except any that an order of spins or orbitals brings, so the crystal may be unstable against one.", "The hull is built from a list of measured and predicted phases of these elements, in the same method. Most of those were relaxed by a learned potential and then loosely by DFT, which in a few left the potential's cell as it was.", "In our tests the cohesive energies of 22 transition metals missed by 0.4 eV per atom on average, and a compound carries its elements' errors in proportion.", "The formation energy is relative to ω-Ti (lower in r²SCAN than its usual form), ferromagnetic fcc Co (lower in r²SCAN than its usual form) and black As (not its usual form).", "r²SCAN puts the magnetic metals Cr, Fe and Co too low in energy beside many of their compounds, so one that has been made can seem unstable, most of all where that element is among its competing phases. In our tests, the formation energies of CoSb, Co₂P, Zr₂Co, HfCo₂, FeGe, FeSi and Cr₃Si lay about 0.1 to 0.2 eV per atom above measured ones, but those of Pt's alloys with Cr or Fe (CrPt₃, FePt, FePt₃ and Fe₃Pt) lay about as far below.", "The gap in r²SCAN is typically 20 to 30% too narrow, by our tests."], "values": {"formation_energy_eV_per_atom": -0.859, "energy_above_hull_meV_per_atom": 0, "cohesive_energy_eV_per_atom": 4.95, "band_gap_eV": 1.46, "gap_is_direct": false, "least_direct_gap_eV": 2.21, "density_g_per_cm3": 7.0, "volume_Å3_per_atom": 14.37, "magnetic_order": "none", "dimensions_of_bonding": 3, "is_polar": false, "nearest_neighbours_Å": {"Co–As": 2.41, "Ti–Co": 2.41}, "neighbours": {"Ti": "4 Co at 2.41 Å and 6 As at 2.78 Å", "Co": "4 Ti at 2.41 Å and 4 As at 2.41 Å [CoAs₄ tetrahedron]", "As": "4 Co at 2.41 Å and 6 Ti at 2.78 Å"}, "shortest_distances_of_other_pairs_Å": {"Ti–Ti": 3.94, "Co–Co": 3.94}, "lowest_mixture_of_other_formulas": [{"formula": "TiAs", "space_group": "P6_3/mmc", "share_of_atoms": 0.667, "formation_energy_eV_per_atom": -1.06, "structure_is_from": "the Materials Project"}, {"formula": "Co", "share_of_atoms": 0.333}], "energy_above_that_mixture_meV_per_atom": -153}, "structure": {"cell": {"a": 5.566}, "sites": [["Ti", "4a", 0, 0, 0], ["Co", "4c", 0.25, 0.25, 0.25], ["As", "4b", 0.5, 0.5, 0.5]], "relaxed_in": "r²SCAN", "before_relaxation": {"source": "a calculated one from the Open Quantum Materials Database", "space_group": "F-43m", "cell": {"a": 5.597}, "sites": [["Ti", "4a", 0, 0, 0], ["Co", "4c", 0.25, 0.25, 0.25], ["As", "4b", 0.5, 0.5, 0.5]]}}, "notes_on_the_results": {"notes": ["Through its 6 As, Ti shares faces with 4 Co, edges with 12 Ti, and corners with 6 Ti (Ti–As–Ti 180°) and 12 Co. Through its 4 As, Co shares faces with 4 Ti, and corners with 12 Ti and 12 Co (Co–As–Co 109°).", "Learned potentials relaxed some other structures of this formula and put them higher, and DFT didn't calculate them. The nearest are in space groups Pnma and P-62m, and are estimated to lie about 85 and 140 meV per atom higher.", "The relaxed crystal is itself among the listed phases, one built by analogy with a form of TiCoSb.", "No moments survive from a start with parallel spins.", "The band gap is indirect, from Γ to X. The least direct gap lies at a point near k = (0.26, 0.13, 0.01). Here k is in the reciprocal axes of the conventional cell."]}, "run_times": {"relaxation_and_ground_state": ["The learned potential PET-OMat, first guess at the structure, which DFT may not use (3 atoms): 10 s on 4 vCPUs (AMD EPYC).", "r²SCAN single point, 2 runs (3 atoms): 7 s (6×6×6 k-mesh, spin-polarised) and 7 s (1,024 k-points) on 4 vCPUs (AMD EPYC).", "r²SCAN relaxation (3 atoms, 6×6×6 k-mesh, 5 steps): 5 s on 4 vCPUs (AMD EPYC).", "r²SCAN single point with band energies, 4 runs (3 atoms, 6×6×6 k-mesh): from 5 s (bands at 22 k-points) to 6 s (bands at 68 k-points) on 4 vCPUs (AMD EPYC), summing to 21 s.", "Together these used 3.3 vCPU-minutes."]}}